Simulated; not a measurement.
{"formula": "PrAl3(BO3)4", "space_group": "C2/c", "property": "Bader charges", "method": {"name": "r²SCAN, with Bader's analysis of the density", "program": "our DFT code", "known_error": "In our tests on ten compounds of lanthanides with 4f in the core, our DFT code's charge on the lanthanide was 0.03 to 0.08 e higher than VASP's, and no other element's differed by more."}, "notes": ["Sites are numbered by element in the order of the structure's list, and are given only where an element's atoms differ by 0.05 e or more.", "A Bader charge is not an oxidation state: in a salt it's usually smaller, and in an alloy it also counts how the atoms share the space.", "Our own script averages the atoms' charges, and gives any maximum of the density on a bond between two like atoms of a non-metal or metalloid to those atoms.", "The remaining notes are on the crystal's structure and ground state.", "Pr is calculated as trivalent, with its 4f electrons held in the core, so their moment and levels are left out. Its PAW file is pslibrary's, regenerated with an added f projector that was set by agreement with VASP.", "Pr's filled 4f level can really lie above the anions' bands, and narrow the gap greatly.", "The gap in r²SCAN is usually too narrow, unless a real 4f level lies inside it."], "structure": {"cell": {"a": 7.282, "b": 9.377, "c": 11.157, "beta": 103.49}, "sites": [["Pr", "4e", 0, 0.0379, 0.25], ["Al", "4e", 0, 0.5899, 0.25], ["Al", "8f", 0.0556, 0.251, 0.5286], ["B", "8f", 0.1925, 0.3159, 0.2222], ["B", "8f", 0.2478, 0.4709, 0.9938], ["O", "8f", 0.0614, 0.2454, 0.1365], ["O", "8f", 0.0941, 0.3982, 0.9252], ["O", "8f", 0.0964, 0.0999, 0.9402], ["O", "8f", 0.1604, 0.2622, 0.7055], ["O", "8f", 0.1861, 0.4584, 0.2432], ["O", "8f", 0.2489, 0.1189, 0.4958]], "relaxed_in": "r²SCAN", "starting_structure": "a calculated one from the Materials Project"}, "values": {"mean_charges_e": {"Pr": 2.3, "Al": 2.61, "B": 2.43, "O": -1.65}, "charges_of_unlike_sites_e": {"O1": -1.63, "O2": -1.68, "O3": -1.63, "O4": -1.67, "O5": -1.63, "O6": -1.67}, "mean_basin_volumes_Å3": {"Pr": 16.1, "Al": 3.2, "B": 1.4, "O": 12.8}}, "ground_state": {"method": "r²SCAN", "program": "our DFT code", "energy_above_hull_meV_per_atom": 0, "magnetic_order_without_4f_moments": "none"}, "run_times": {"this_property": ["Our DFT code, r²SCAN single point with Bader charges (40 atoms, 120 k-points): 20 s on 16 vCPUs (AMD EPYC)."]}}